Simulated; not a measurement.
{"formula": "Sr2CrZrO6", "space_group": "I4/m", "property": "effective masses", "method": {"name": "r²SCAN+U without spin–orbit coupling or phonons, as the bare bands' conductivity masses, averaged over each edge's carriers at 300 K", "program": "The DFT code and BoltzTraP2 26.3.1"}, "notes": ["A carrier's mass is the harmonic mean over directions.", "The distance to the next band is the least at one k-point, among the states within 0.1 eV of the edge.", "The moments are held in their order, which a real crystal may have lost at 300 K. Another order, even of nearly the same energy, can halve or double a heavy mass.", "Values are capped at 50 mₑ. A heavier mass is only rough, and the interpolation's noise can make it far too light.", "These masses can depend strongly on the U, and with the same U two codes differed by a quarter in one of our tests. Real carriers in such a crystal may hop as small polarons, which are left out.", "The remaining notes are on the crystal's structure and ground state.", "r²SCAN+U can choose the wrong magnetic order, or give one to a crystal that really has none.", "With a U, an order of the d orbitals can distort a crystal far more than it really does."], "caution": "Some of these results are doubtful; see the notes after them.", "structure": {"cell": {"a": 5.556, "c": 8.095}, "sites": [["Sr", "4d", 0, 0.5, 0.25], ["Cr", "2a", 0, 0, 0], ["Zr", "2b", 0, 0, 0.5], ["O", "4e", 0, 0, 0.2442], ["O", "8h", 0.201, 0.2748, 0]], "relaxed_in": "r²SCAN+U (U = 1 eV on Cr)", "starting_structure": "a calculated one from the Materials Project"}, "values": {"electron_mass_mₑ": 0.76, "electron_masses_by_direction_mₑ": {"in the ab plane": 0.51, "along c": "over 50"}, "electron_density_of_states_mass_mₑ": 1.8, "effective_density_of_conduction_states_at_300_K_per_cm3": 6.2e+19, "distance_to_the_next_conduction_band_of_its_spin_eV": 1.44, "hole_mass_mₑ": 4.8, "hole_masses_by_direction_mₑ": {"in the ab plane": 6.5, "along c": 3.2}, "hole_density_of_states_mass_mₑ": 7.5, "effective_density_of_valence_states_at_300_K_per_cm3": 5.1e+20, "distance_to_the_next_valence_band_of_its_spin_eV": 0.0}, "ground_state": {"method": "r²SCAN+U", "program": "dft", "energy_above_hull_meV_per_atom": 25, "magnetic_order": "antiferromagnetic"}, "notes_on_the_results": {"notes": ["Electrons: 0.51 mₑ in the ab plane and 6200 along c, with a harmonic mean of 0.76. Their density-of-states mass, with all bands and valleys, is 1.82 mₑ. At the edge's own wavevector, the next band of its spin lies 1.46 eV higher. Among the states within 0.1 eV of the edge, that vertical distance falls to about 1.44 eV.", "Two bands of one spin meet at the valence top.", "The gap of these bands, 0.45 eV, is well under HSE06's, 1.95, but HSE06 can overstate the gaps of such compounds, so either may be the nearer.", "The real crystal may be a metal, without these band edges.", "The magnetic cell is twice as large as the crystal's primitive cell. That folds the bands, so the next band can be the same one, brought from another wavevector.", "The remaining notes are on the crystal's structure and ground state.", "The crystal's relaxation began in space group I4/mmm with 10 atoms in the primitive cell, and didn't keep that symmetry.", "Against the structure on which the magnetic orders were first compared, the lowest one's relaxation strains the crystal by up to 1.6% and shifts atoms by up to 0.21 Å.", "In our tests on oxides of tetravalent or pentavalent Cr, so narrow a gap in r²SCAN with a U was typically a quarter of HSE06's. So it may be several times too narrow, though the only one that we could set against measurement was too wide."], "on_the_method": {"known_error": "We have no test on magnets or on bands as narrow as its holes', whose masses depend strongly on the functional and the U, and whose real carriers often hop as small polarons."}}, "run_times": {"this_property": ["r²SCAN+U single point with band energies, 5 runs (20 atoms, 420 k-points, spin-polarised): from 52 s (bands at 110 k-points) to 94 s (bands at 266 k-points) on 16 vCPUs (AMD EPYC), summing to 6.8 min.", "BoltzTraP2, band interpolation and Boltzmann transport (20 atoms, 10 bands, 636 irreducible k-points): 8 s on 4 vCPUs (AMD EPYC).", "Together these used 1.8 vCPU-hours."]}}